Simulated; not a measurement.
{"formula": "Co9Si4B2", "space_group": "I-42m", "property": "orbital make-up of the electronic states", "method": {"name": "r²SCAN, with Löwdin's projections of the states", "program": "our DFT code", "known_error": "In our tests on 61 crystals, our DFT code and VASP agreed within 0.05 eV on a centre and 1 point on a share nine times in ten, but another choice of orbitals often changes a share by 10 to 60% of itself, and typically moves a centre by 0.1 eV, or by 0.3 for an early metal's d and 0.7 for a metal's p."}, "notes": ["Our DFT code projects the states on free atoms' orbitals, made orthogonal by Löwdin's method, and our own script averages over energy, so counts and shares are approximate.", "A shell's centre is the mean energy of the middle 80% of its filled states, over all its element's atoms, and its marks are the means around their 10% and 90% points. Its count includes its share of the bonds, so a formally empty shell has one too.", "Energies are from the Fermi level, and states are counted down to −12 eV, or −17 for Si 3p and B 2p. A shell may have gaps between its marks, so its centre is a mean and needn't be a level. Weight in a distant band can pull a mark far out, and the centre too.", "Densities of states are of both spins, and are converged to about 5%, except beside narrow peaks and in dips. Those at the Fermi level are averaged over about 0.1 eV, so beside a steep edge they take in its tail.", "The rest of the states lies in shells that aren't named, such as most elements' outer s, or in no orbital, as between the atoms. Most metals' empty p shells aren't projected on, so their neighbours' counts and shares take in part of that weight.", "The remaining notes are on the crystal's structure and ground state.", "r²SCAN can give a metal moments that are too large, or that the real one lacks, and can choose the wrong order."], "values": {"filled_shells": {"Co 3d": {"electrons_per_atom": 7.9, "centre_eV": -2.31, "lower_mark_eV": -4.9, "upper_mark_eV": -0.7}, "Si 3p": {"electrons_per_atom": 2.9, "centre_eV": -4.63, "lower_mark_eV": -7.9, "upper_mark_eV": -1.9}, "B 2p": {"electrons_per_atom": 2.7, "centre_eV": -5.32, "lower_mark_eV": -9.5, "upper_mark_eV": -2.1}}, "states_at_the_fermi_level_per_eV_per_atom": 0.28, "mean_states_per_eV_per_atom_in_ranges_from_the_fermi_level": {"−1.5 to 0 eV": 1.21, "−0.3 to 0 eV": 0.46, "0 to 0.3 eV": 0.26, "0 to 1.5 eV": 0.45}, "shares_at_the_fermi_level_percent": {"Co 3d": 77, "Si 3p": 12, "B 2p": 5, "the rest": 7}, "states_at_the_fermi_level_per_eV_per_atom_of_its_element": {"Co 3d": 0.35, "Si 3p": 0.12, "B 2p": 0.1}}, "structure": {"cell": {"a": 8.479, "c": 4.151}, "sites": [["Co", "2a", 0, 0, 0], ["Co", "16j", 0.0774, 0.2947, 0.2437], ["Si", "8i", 0.1553, 0.1553, 0.7068], ["B", "4c", 0, 0.5, 0]], "relaxed_in": "r²SCAN", "starting_structure": "a calculated one, made by putting other elements into a structure from the Materials Project or the Crystallography Open Database and relaxing it with the learned potential PET-OMat"}, "ground_state": {"method": "r²SCAN", "program": "our DFT code", "energy_above_hull_meV_per_atom": 0, "magnetic_order": "ferromagnetic"}, "notes_on_the_results": {"notes": ["Within 1.5 eV of the Fermi level the density of states, per eV and atom and averaged over about 0.1 eV, is highest (1.76) at −1.15 eV. It stays above half of that from −2.78 to −0.33 eV. Within 1.5 eV of the Fermi level it is lowest (0.24) at +0.25 eV."]}, "run_times": {"this_property": ["Our DFT code, r²SCAN single point with density of states (15 atoms, 10×10×10 k-mesh, 18×18×18 k-mesh for the density of states, spin-polarised): 3.7 min on 16 vCPUs (AMD EPYC)."]}}